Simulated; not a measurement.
{"formula": "K3VMo3O13·2H2O", "space_group": "C2/m", "property": "orbital make-up of the electronic states", "method": {"name": "r²SCAN, with Löwdin's projections of the states", "program": "our DFT code", "known_error": "In our tests on 61 crystals, our DFT code and VASP agreed within 0.05 eV on a centre and 1 point on a share nine times in ten, but another choice of orbitals often changes a share by 10 to 60% of itself, and typically moves a centre by 0.1 eV, or by 0.3 for an early metal's d and 0.7 for a metal's p."}, "notes": ["Our DFT code projects the states on free atoms' orbitals, made orthogonal by Löwdin's method, and our own script averages over energy, so counts and shares are approximate.", "A shell's centre is the mean energy of the middle 80% of its filled states, over all its element's atoms, and its marks are the means around their 10% and 90% points. Its count includes its share of the bonds, so a formally empty shell has one too.", "What a shell has below the lowest energy that is counted, as in the 2s bands of N, O and F, is left out, so its count can be short.", "Energies are from the valence-band top, and states are counted down to −12 eV, or −17 for K 3p. A shell may have gaps between its marks, so its centre is a mean and needn't be a level. Weight in a distant band can pull a mark far out, and the centre too.", "The shares of the highest filled and the lowest empty state are means over any states that are degenerate with them. Those within 0.3 eV can differ, since a flatter band nearby can outweigh that state.", "The rest of the states lies in shells that aren't named, such as most elements' outer s, or in no orbital, as between the atoms. Most metals' empty p shells aren't projected on, so their neighbours' counts and shares take in part of that weight.", "The remaining notes are on the crystal's structure and ground state.", "In a chromate or an alkali metal's vanadate, the gap in r²SCAN can be too wide, as four were by 15 to 23% in our tests."], "structure": {"cell": {"a": 14.711, "b": 12.765, "c": 9.295, "beta": 128.56}, "sites": [["K", "2a", 0, 0, 0], ["K", "2d", 0, 0.5, 0.5], ["K", "8j", 0.2143, 0.1943, 0.2712], ["V", "4i", 0.117, 0, 0.4932], ["Mo", "4i", 0.2715, 0, 0.9636], ["Mo", "8j", 0.066, 0.1763, 0.7275], ["O", "4i", 0.059, 0, 0.693], ["O", "4i", 0.1518, 0, 0.3591], ["O", "4i", 0.2359, 0, 0.11], ["O", "4i", 0.2507, 0, 0.7098], ["O", "4i", 0.4201, 0, 0.1048], ["O", "8j", 0.0386, 0.1754, 0.8826], ["O", "8j", 0.0796, 0.306, 0.6946], ["O", "8j", 0.0871, 0.1451, 0.4971], ["O", "8j", 0.1321, 0.3637, 0.3553], ["O", "8j", 0.2272, 0.1418, 0.883], ["H", "8j", 0.0491, 0.3741, 0.2664], ["H", "8j", 0.1655, 0.4156, 0.323]], "relaxed_in": "r²SCAN", "starting_structure": "a measured one from the Crystallography Open Database"}, "values": {"filled_shells": {"K 3p": {"electrons_per_atom": 6.0, "centre_eV": -10.9, "lower_mark_eV": -11.1, "upper_mark_eV": -10.6}, "V 3d": {"electrons_per_atom": 2.9, "centre_eV": -2.93, "lower_mark_eV": -4.7, "upper_mark_eV": -1.3}, "Mo 4d": {"electrons_per_atom": 3.4, "centre_eV": -3.77, "lower_mark_eV": -5.0, "upper_mark_eV": -2.3}, "O 2p": {"electrons_per_atom": 4.8, "centre_eV": -2.14, "lower_mark_eV": -4.8, "upper_mark_eV": -0.4}, "H 1s": {"electrons_per_atom": 0.3, "centre_eV": -6.28, "lower_mark_eV": -6.8, "upper_mark_eV": -3.3}}, "shares_within_0.3_eV_of_the_valence_band_top_percent": {"O 2p": 97, "V 3d": 1, "the rest": 2}, "shares_within_0.3_eV_of_the_conduction_band_bottom_percent": {"V 3d": 60, "O 2p": 24, "Mo 4d": 14, "the rest": 2}, "shares_of_the_highest_filled_state_percent": {"O 2p": 98, "the rest": 2}, "shares_of_the_lowest_empty_state_percent": {"V 3d": 54, "O 2p": 25, "Mo 4d": 19, "the rest": 2}}, "ground_state": {"method": "r²SCAN", "program": "our DFT code", "energy_above_hull_meV_per_atom": 8, "magnetic_order": "none"}, "notes_on_the_results": {"notes": ["The highest energy at which K 3p holds most of the states is −10.56 eV, and the next band begins 3.75 eV above that."]}, "run_times": {"this_property": ["Our DFT code, r²SCAN single point with density of states (52 atoms, 36 k-points, 392-point k-mesh for the density of states): 2.9 min on 16 vCPUs (AMD EPYC)."]}}